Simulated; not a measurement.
{"material": "amorphous In₈₅Sn₁₅ oxide", "family": "amorphous oxide semiconductors", "design": {"base": "In", "second": "Sn", "second_percent": 15, "third": null, "third_percent": 0, "fourth": null, "fourth_percent": 0}, "nominal_atomic_percent": {"In": 33.01, "O": 61.17, "Sn": 5.83}, "method": "One cell of this glass, which learned potentials quenched from the melt and DFT then relaxed. One cell's values scatter about the glass's. Springs kept the hot anions from pairing. So fast a quench leaves more disorder than a real glass has, and the composition may really crystallise or unmix. VASP then calculated the cells in r²SCAN+rVV10 at one k-point, without spin. A cell counts as relaxed if no force is over 0.15 eV/Å. A learned potential proposes how the ions follow a strain or a field, and directions in which it slides are pinned. That can leave one cell's modulus a fifth too high. The moduli are Voigt's averages, an upper bound. Neighbours are counted within 1.32 times the cation's usual distance to its three nearest anions, and their means are over the cations. The mean bond length averages each kind of bond's median. The formation energy is from the elements' crystals and molecules, whose runs had their own cutoff and k-meshes, with no correction. The electrons' responses are plain r²SCAN's. ε∞ is from our DFT code, by perturbation theory on a 3×3×3 mesh, with the cells as VASP had relaxed them. The ions' part of κ is VASP's, with Born charges from a finite field at one k-point. The spectrum is VASP's, of independent electrons on a 3×3×3 mesh, with the empty bands raised by HSE06's shift. Tauc's line is fitted where α is 30,000 to 200,000 per cm, and no gap is given where it ends well below the cells' lowest transitions. The index is at 633 nm, from our DFT code's ε∞, with that spectrum's dispersion.", "check_against_measurements": {"summary": "Against measurements on dense films and bulk glasses of oxides and oxynitrides, this method's mean error, and its root-mean-square error in a change, were: density 1% low and 5% (45 cases); Young's modulus 18% low and 21% (29 cases); index 1% high and 3% (34 cases); dielectric constant κ 3% low and 37% (76 cases); Tauc gap 13% low and 23% (31 cases, and 1 with no value). Over amorphous materials of all sorts, they were 1% high and 2% for 50 bond lengths, and 1% high and 13% for 53 coordination numbers. No formation energy or thermal conductivity was compared. Those cases had ε∞ from VASP's finite field at one k-point, so the index and κ with our DFT code's ε∞ haven't been compared with measurements.", "properties": {"density": {"bar": "met", "least_change_taken_as_resolved": "12%"}, "Young's modulus": {"bar": "missed, with an error in a change of 21% (23% among films), against a bar of 11% and 64% for predicting no change", "least_change_taken_as_resolved": "26%"}, "refractive index": {"bar": "missed, with an error in a change of 4.1% among films, against a bar of 3.5% and 19% for predicting no change", "least_change_taken_as_resolved": "7%"}, "dielectric constant κ": {"bar": "missed, with an error in a change of 37% (45% among films), against a bar of 15% and 90% for predicting no change", "least_change_taken_as_resolved": "57%"}, "mean bond length": {"bar": "missed, with an error in a change of 2.7% among films, against a bar of 2% and 22% for predicting no change", "least_change_taken_as_resolved": "4%"}, "mean coordination number": {"bar": "missed, with an error in a change of 13% (15% among films), against a bar of 10% and 69% for predicting no change", "least_change_taken_as_resolved": "17%"}}}, "atoms_in_the_cell": {"In": 34, "O": 63, "Sn": 6}, "density_g_per_cm3": 6.805, "youngs_modulus_gpa": 100.258, "mean_coordination": 5.725, "mean_bond_length_angstrom": 2.146, "formation_energy_ev_per_atom": -1.766, "static_dielectric_constant": 17.267, "refractive_index": 2.192, "bulk_modulus_gpa": 104.579, "shear_modulus_gpa": 37.404, "electronic_dielectric_constant": 4.494, "hse06_gap_between_levels_at_gamma_ev": 2.126, "failures": [], "structure_from_the_learned_potential": {"cubic_cell_side_angstrom": 11.121, "positions_angstrom": {"In": [[2.739, 3.934, 5.009], [6.66, 11.104, 8.513], [0.159, 1.599, 5.017], [1.987, 1.294, 7.768], [10.535, 3.897, 8.157], [7.535, 6.388, 9.139], [2.358, 7.826, 0.862], [8.374, 0.232, 3.51], [9.121, 9.158, 9.29], [6.89, 3.338, 9.175], [9.562, 6.476, 6.651], [7.277, 4.686, 0.795], [1.74, 6.209, 8.375], [3.975, 1.221, 10.88], [5.312, 9.004, 10.879], [7.109, 8.93, 6.092], [1.036, 2.99, 10.557], [2.642, 2.194, 2.51], [6.029, 3.031, 3.263], [8.127, 5.808, 3.714], [7.685, 0.817, 0.455], [5.445, 10.476, 2.883], [1.607, 9.93, 9.97], [5.519, 5.923, 6.214], [9.675, 0.807, 8.079], [10.393, 10.297, 1.434], [2.459, 7.382, 4.736], [4.986, 1.131, 5.635], [2.287, 10.281, 3.137], [4.2, 4.685, 11.02], [4.832, 6.157, 2.685], [3.762, 9.381, 6.356], [10.129, 8.316, 4.196], [7.927, 3.178, 6.306]], "O": [[8.502, 0.008, 9.811], [9.83, 8.535, 0.098], [6.631, 7.253, 7.414], [3.384, 9.063, 10.558], [10.216, 10.249, 3.559], [1.166, 7.651, 9.942], [10.704, 2.158, 9.321], [5.918, 5.213, 4.263], [4.014, 6.558, 0.816], [2.886, 5.622, 3.568], [0.531, 6.852, 4.161], [8.36, 5.048, 5.663], [8.488, 4.54, 8.365], [9.243, 7.392, 2.572], [2.123, 0.861, 9.985], [1.211, 9.81, 1.019], [5.866, 4.13, 7.393], [1.815, 2.329, 5.945], [2.013, 3.242, 8.589], [3.488, 5.051, 6.523], [8.731, 6.103, 0.056], [1.208, 0.878, 3.222], [7.894, 3.758, 2.562], [0.769, 6.485, 1.206], [9.493, 7.163, 8.746], [5.912, 8.856, 1.703], [2.843, 3.013, 0.592], [10.025, 4.766, 3.355], [11.007, 9.989, 8.774], [5.265, 4.179, 1.668], [6.716, 2.073, 5.023], [3.502, 5.409, 9.181], [7.168, 8.267, 10.329], [2.471, 10.321, 7.783], [5.712, 0.01, 10.412], [4.099, 10.727, 4.503], [0.159, 0.257, 6.656], [5.527, 10.362, 6.917], [4.105, 1.793, 7.358], [9.884, 2.481, 6.686], [0.237, 5.446, 7.039], [7.511, 1.757, 7.902], [6.652, 1.065, 2.364], [8.262, 10.074, 1.535], [9.478, 1.931, 4.071], [10.391, 8.413, 6.286], [4.093, 2.569, 4.046], [1.293, 3.538, 3.551], [2.14, 7.78, 7.004], [6.21, 5.192, 10.179], [4.544, 7.692, 5.37], [6.955, 10.172, 4.404], [7.629, 2.801, 11.013], [3.792, 0.44, 1.763], [3.01, 8.388, 2.808], [9.573, 1.184, 1.455], [8.322, 7.533, 5.102], [8.238, 10.022, 7.522], [4.801, 2.886, 9.802], [6.874, 6.443, 2.008], [1.828, 9.464, 5.112], [0.082, 3.691, 1.202], [0.34, 5.024, 9.796]], "Sn": [[10.626, 6.647, 10.687], [7.953, 8.039, 1.202], [0.719, 5.334, 2.815], [3.94, 3.727, 8.066], [0.791, 9.444, 6.916], [9.774, 2.988, 2.38]]}}, "structure_relaxed_by_dft": {"cubic_cell_side_angstrom": 11.113, "positions_angstrom": {"In": [[2.712, 3.924, 5.018], [6.652, 11.094, 8.51], [0.151, 1.558, 4.996], [1.955, 1.305, 7.782], [10.544, 3.887, 8.127], [7.536, 6.387, 9.142], [2.36, 7.819, 0.863], [8.334, 0.252, 3.527], [9.113, 9.157, 9.292], [6.897, 3.341, 9.155], [9.546, 6.46, 6.663], [7.279, 4.682, 0.799], [1.755, 6.196, 8.36], [3.978, 1.223, 10.877], [5.307, 8.984, 10.882], [7.082, 8.916, 6.091], [1.04, 2.993, 10.548], [2.632, 2.196, 2.503], [6.008, 3.04, 3.264], [8.125, 5.811, 3.714], [7.67, 0.817, 0.458], [5.425, 10.453, 2.886], [1.602, 9.927, 9.967], [5.514, 5.916, 6.204], [9.652, 0.799, 8.055], [10.381, 10.297, 1.459], [2.46, 7.366, 4.735], [4.961, 1.141, 5.633], [2.283, 10.266, 3.127], [4.205, 4.691, 11.011], [4.835, 6.195, 2.685], [3.752, 9.388, 6.344], [10.116, 8.324, 4.21], [7.932, 3.158, 6.27]], "O": [[8.496, 0.018, 9.806], [9.83, 8.531, 0.105], [6.632, 7.237, 7.41], [3.38, 9.085, 10.569], [10.189, 10.268, 3.586], [1.177, 7.649, 9.929], [10.766, 2.119, 9.252], [5.914, 5.211, 4.257], [4.03, 6.574, 0.8], [2.885, 5.609, 3.558], [0.53, 6.854, 4.15], [8.37, 5.031, 5.65], [8.502, 4.546, 8.354], [9.252, 7.405, 2.575], [2.122, 0.865, 9.996], [1.208, 9.797, 1.048], [5.869, 4.12, 7.367], [1.788, 2.314, 5.947], [2.026, 3.261, 8.589], [3.481, 5.054, 6.518], [8.735, 6.09, 0.064], [1.198, 0.874, 3.208], [7.881, 3.741, 2.564], [0.784, 6.463, 1.194], [9.496, 7.159, 8.748], [5.908, 8.835, 1.713], [2.851, 3.025, 0.593], [10.009, 4.78, 3.32], [10.998, 9.975, 8.77], [5.258, 4.194, 1.67], [6.712, 2.042, 5.006], [3.522, 5.418, 9.17], [7.167, 8.266, 10.322], [2.461, 10.326, 7.778], [5.71, 0.002, 10.416], [4.08, 10.717, 4.512], [0.128, 0.232, 6.635], [5.519, 10.344, 6.926], [4.084, 1.793, 7.356], [9.88, 2.473, 6.665], [0.25, 5.447, 7.019], [7.502, 1.752, 7.883], [6.623, 1.062, 2.36], [8.25, 10.073, 1.54], [9.455, 1.945, 4.075], [10.38, 8.386, 6.296], [4.078, 2.571, 4.056], [1.273, 3.529, 3.554], [2.15, 7.776, 6.993], [6.213, 5.187, 10.171], [4.557, 7.692, 5.364], [6.937, 10.146, 4.401], [7.629, 2.799, 10.997], [3.777, 0.436, 1.769], [3.038, 8.369, 2.809], [9.569, 1.189, 1.449], [8.3, 7.529, 5.098], [8.232, 10.013, 7.51], [4.814, 2.879, 9.795], [6.881, 6.443, 2.008], [1.798, 9.446, 5.089], [0.09, 3.672, 1.192], [0.341, 5.015, 9.782]], "Sn": [[10.625, 6.643, 10.67], [7.959, 8.039, 1.207], [0.722, 5.333, 2.815], [3.95, 3.725, 8.062], [0.787, 9.43, 6.912], [9.766, 2.988, 2.376]]}}, "run_times": ["melt and quench on the learned potential PET-MAD-S 1.6, 6 runs (103 atoms): 3,006 to 6,085 s each on 16 vCPUs (AMD EPYC, Intel Xeon).", "r²SCAN response to a field in our DFT code, 4 runs (103 atoms): 33 to 36 s each on one H100."]}